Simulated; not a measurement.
{"formula": "Ag5Zn", "space_group": "R32", "property": "relaxed structure and formation energy", "method": {"name": "r²SCAN", "program": "dft", "known_error": "On alloys and other crystals with few anions or none in our tests, it missed measured formation enthalpies by 0.05 eV per atom and volumes by 1.5% on average. Its competing phases and elements may have used any of our builds. Put on one zero, their energies agreed within 0.13 meV per atom in nine of ten, but about one magnetic run in fifty ended in another state."}, "notes": ["A learned potential took the relaxation's first steps, and DFT finished it. No distortion of lower symmetry was looked for, except any that an order of spins or orbitals brings, so the crystal may be unstable against one.", "The hull is built from a list of measured and predicted phases of these elements, in the same method. Most of those were relaxed by a learned potential and then loosely by DFT, which in a few left the potential's cell as it was.", "In our tests the cohesive energies of 22 transition metals missed by 0.4 eV per atom on average, and a compound carries its elements' errors in proportion.", "The states at the Fermi level are averaged over about 0.1 eV.", "A label such as Ag1 counts that element's sites, in the structure's order.", "The formation energy is relative to fcc Ag and hcp Zn."], "values": {"formation_energy_eV_per_atom": -0.004, "energy_above_hull_meV_per_atom": 15, "cohesive_energy_eV_per_atom": 2.64, "band_gap_eV": 0.0, "states_at_fermi_level_per_eV_per_atom": 0.27, "unenhanced_sommerfeld_coefficient_mJ_per_K2_per_mol_of_atoms": 0.63, "density_g_per_cm3": 9.99, "volume_Å3_per_atom": 16.75, "magnetic_order": "none", "dimensions_of_bonding": 3, "is_polar": false, "nearest_neighbours_Å": {"Ag–Ag": 2.85, "Ag–Zn": 2.87}, "neighbours": {"Ag1": "3 Zn at 2.87 Å and 9 Ag (3 at 2.87 and 6 at 2.88 Å) [anticuboctahedron]", "Ag2": "10 Ag (4 at 2.85, 4 at 2.88 and 2 at 2.90 Å) and 2 Zn at 2.87 Å [anticuboctahedron]", "Zn": "12 Ag at 2.87 Å [anticuboctahedron]"}, "lowest_mixture_of_other_formulas": [{"formula": "Ag2Zn", "space_group": "P-62m", "share_of_atoms": 0.5, "formation_energy_eV_per_atom": -0.038, "structure_is_from": "Alexandria"}, {"formula": "Ag", "share_of_atoms": 0.5}], "energy_above_that_mixture_meV_per_atom": 15}, "structure": {"cell": {"a": 4.968, "c": 14.106}, "sites": [["Ag", "6c", 0, 0, 0.1658], ["Ag", "9d", 0.663, 0, 0], ["Zn", "3b", 0, 0, 0.5]], "relaxed_in": "r²SCAN", "before_relaxation": {"source": "a guess, made by putting other elements into another crystal's structure, and relaxing or resizing it with learned potentials", "space_group": "R32", "cell": {"a": 4.978, "c": 14.138}, "sites": [["Ag", "6c", 0, 0, 0.1663], ["Ag", "9d", 0.6637, 0, 0], ["Zn", "3b", 0, 0, 0.5]]}}, "notes_on_the_results": {"notes": ["Another structure of this formula, one built by analogy with a form of MgAg₅, in space group P-62m, lies 1 meV per atom below the crystal, which counts as a tie, and has nearly the same volume.", "The relaxed crystal is itself among the listed phases, one built by analogy with a form of MgAg₅.", "No lower state came from starting with parallel spins."]}, "run_times": {"relaxation_and_ground_state": ["The learned potential PET-MAD, first guess at the structure, which DFT may not use (6 atoms): 10 s on 4 vCPUs (AMD EPYC).", "r²SCAN single point, 5 runs (6 atoms): from 7 s (7×7×7 k-mesh, light settings) to 17 s (7×7×7 k-mesh, spin-polarised, light settings) on 4 vCPUs (Intel Xeon), summing to 67 s.", "r²SCAN relaxation (6 atoms, 432 k-points, 6 steps): 33 s on 4 vCPUs (Intel Xeon).", "r²SCAN relaxation (6 atoms, 1,024 k-points, 4 steps): 16 s on 16 vCPUs (Intel Xeon).", "r²SCAN single point with band energies (6 atoms, 448 k-points, bands at 247 k-points): 44 s on 4 vCPUs (Intel Xeon).", "Together these used 15 vCPU-minutes."]}}